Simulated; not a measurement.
{"formula": "Ca2MgPt2In3", "space_group": "Cm", "property": "electric field gradients and quadrupole couplings", "method": {"name": "r²SCAN", "program": "dft", "known_error": "These runs use's own PAW data, which differ from the ground state's."}, "notes": ["The gradients are for atoms at rest. Vzz is the tensor's principal value of largest size. A coupling is the size of eQVzz/h, for the isotope's tabulated quadrupole moment Q (Stone, IAEA, INDC(NDS)-0833, 2021). A site's number counts its element's sites in the structure's order.", "Spin–orbit coupling is left out, which can move the gradients at and beside Pt and In. In our tests it moved some heavy elements' by next to nothing, and Bi's in Bi₂Se₃ by over half."], "caution": "Some of these results are doubtful; see the notes after them.", "structure": {"cell": {"a": 10.361, "b": 4.353, "c": 8.013, "beta": 90.28}, "sites": [["Ca", "2a", 0, 0, 0], ["Ca", "2a", 0.1272, 0, 0.4989], ["Mg", "2a", 0.4061, 0, 0.3039], ["Pt", "2a", 0.2865, 0, 0.9976], ["Pt", "2a", 0.843, 0, 0.4976], ["In", "2a", 0.4196, 0, 0.6931], ["In", "2a", 0.7095, 0, 0.1986], ["In", "2a", 0.711, 0, 0.8024]], "relaxed_in": "r²SCAN", "starting_structure": "a calculated one from the Open Quantum Materials Database"}, "values": {"sites": {"Ca1": {"Vzz_1e21_V_per_m2": 3.41, "asymmetry": 0.8, "isotope": "43Ca", "quadrupole_coupling_size_MHz": 3.36, "highest_NQR_line_MHz": 0.672}, "Ca2": {"Vzz_1e21_V_per_m2": 3.18, "asymmetry": 0.94, "isotope": "43Ca", "quadrupole_coupling_size_MHz": 3.13, "highest_NQR_line_MHz": 0.607}, "Mg": {"Vzz_1e21_V_per_m2": 1.33, "asymmetry": 0.47, "isotope": "25Mg", "quadrupole_coupling_size_MHz": 6.41, "highest_NQR_line_MHz": 1.85}, "Pt1": {"Vzz_1e21_V_per_m2": 17.5, "asymmetry": 0.04, "Vzz_axis": "towards a neighbouring Ca"}, "Pt2": {"Vzz_1e21_V_per_m2": 16.7, "asymmetry": 0.43, "Vzz_axis": "towards a neighbouring Ca"}, "In1": {"Vzz_1e21_V_per_m2": 8.07, "asymmetry": 0.94, "isotope": "115In", "quadrupole_coupling_size_MHz": 151, "highest_NQR_line_MHz": 23.2}, "In2": {"Vzz_1e21_V_per_m2": -2.96, "asymmetry": 0.76, "isotope": "115In", "quadrupole_coupling_size_MHz": 55.3, "highest_NQR_line_MHz": 8.77}, "In3": {"Vzz_1e21_V_per_m2": 6.38, "asymmetry": 0.35, "isotope": "115In", "quadrupole_coupling_size_MHz": 119, "highest_NQR_line_MHz": 19.6}}}, "ground_state": {"method": "r²SCAN", "program": "dft", "energy_above_hull_meV_per_atom": 3, "magnetic_order": "none"}, "notes_on_the_results": {"notes": ["By Löwdin's projections in the DFT code, Pt1's d orbitals hold 9.16 electrons, and dxy + dx²−y² − (dxz + dyz)/2 − dz² is −0.09, with z along the axis of Vzz; Pt2's d orbitals hold 9.22 electrons, and dxy + dx²−y² − (dxz + dyz)/2 − dz² is −0.03, with z along the axis of Vzz. These counts move charge from anions to cations, so they compare only between sites with like neighbours, and to about 0.03 electron. A positive imbalance makes Vzz more positive, but uneven p orbitals, which aren't counted, often outweigh it.", "The gradient at Pt1 and Pt2 is what is left of large parts that cancel.", "At Ca1, Ca2, Mg, In1, In2 and In3, a coarser mesh of k-points may change the gradient by up to a quarter, or by 0.04 × 10²¹ V/m² where it is small.", "We haven't compared a gradient at Pt1 and Pt2 with measurement, so the known error doesn't cover it.", "Where the asymmetry is near 1, Vzz's sign and axis say little."]}, "run_times": {"this_property": ["r²SCAN single point with electric field gradients (8 atoms, 2,240 k-points): 3.2 min on 16 vCPUs (Intel Xeon).", "r²SCAN single point with electric field gradients on a coarser k-mesh as a check (8 atoms, 1,024 k-points): 2.2 min on 4 vCPUs (Intel Xeon).", "r²SCAN single point (8 atoms, 540 k-points): 21 s on 16 vCPUs (AMD EPYC).", "Together these used 66 vCPU-minutes."]}}